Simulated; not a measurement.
{"formula": "CsIr(PO4)2", "space_group": "C2/m", "property": "magnetic ground state among collinear orders", "method": {"name": "r²SCAN", "program": "The DFT code, and the DFT code for spin–orbit coupling, in r²SCAN's locally collinear form", "known_error": "On insulators without a U in our tests, it told rightly whether a magnet has a net moment or is an antiferromagnet in 124 of 135, missed measured ordered moments by 0.4 μB on average, and gave an order to 9 of 22 that really have none. Its competing phases and elements may have used any of our builds. Put on one zero, their energies agreed within 0.13 meV per atom in nine of ten, but about one magnetic run in fifty ended in another state."}, "notes": ["The moments are spins alone, and a site's is that within a sphere whose radius is about 0.4 of its atom's shortest bond. That holds only a third to three quarters of a 4d or 5d ion's spin.", "A label such as O1 counts that element's sites, in the structure's order.", "The values with spin–orbit coupling rest on a further run, with no atom moved and the spins started along c. All the others leave it out.", "The ground state's two gaps alone don't show whether spin–orbit coupling has inverted the bands.", "With spin–orbit coupling a gap in r²SCAN is usually too narrow, unless the bands are inverted, so it needn't be nearer the real one than the gap without.", "The magnetic orders were compared without spin–orbit coupling, which is strong on Ir, and can change which is lowest."], "caution": "Some of these results are doubtful; see the notes after them.", "structure": {"cell": {"a": 8.108, "b": 5.215, "c": 8.766, "beta": 96.35}, "sites": [["Cs", "2a", 0, 0, 0], ["Ir", "2c", 0, 0, 0.5], ["P", "4i", 0.3743, 0, 0.6763], ["O", "4i", 0.2412, 0, 0.5339], ["O", "4i", 0.3177, 0, 0.831], ["O", "8j", 0.0113, 0.2616, 0.3426]], "relaxed_in": "r²SCAN", "starting_structure": "a calculated one, made by putting other elements into a structure from the Materials Project or the Crystallography Open Database and relaxing it with the learned potential PET-OMat"}, "values": {"magnetic_order": "antiferromagnetic", "kind_of_order_is_decided_in_this_method": true, "net_moment_μB_per_formula_unit": 0.0, "site_moments_μB": {"Ir": [0.71, -0.71], "O1": [0.08, -0.08], "O3": [0.07, -0.07]}, "with_spin_orbit": {"sizes_of_spin_moments_μB": {"Ir": 0.62}}, "without_it_on_the_same_k_points": {"sizes_of_spin_moments_μB": {"Ir": 0.72}}, "list_of_orders": [{"order": "spins opposed in half of the Ir–Ir pairs at 4.81 Å and none at 8.78 Å", "energy_meV_per_magnetic_atom": -72}, {"order": "the ground state's order (spins opposed in half of the Ir–Ir pairs at 4.81 Å and all at 8.78 Å)", "energy_meV_per_magnetic_atom": -72}, {"order": "spins opposed in all of the Ir–Ir pairs at 4.81 Å and all at 8.78 Å", "energy_meV_per_magnetic_atom": -18.6}, {"order": "spins opposed in all of the Ir–Ir pairs at 4.81 Å and none at 8.78 Å", "energy_meV_per_magnetic_atom": -18.5}, {"order": "parallel spins", "energy_meV_per_magnetic_atom": 0}]}, "ground_state": {"method": "r²SCAN", "program": "The DFT code, and the DFT code for spin–orbit coupling, in r²SCAN's locally collinear form", "energy_above_hull_meV_per_atom": 11}, "notes_on_the_results": {"notes": ["By their coarse meshes of k-points, the list's energies can be several meV off.", "Spins are opposed in half of the Ir–Ir pairs at 4.82 Å and in all at 5.22 Å. The spins form alternating (1 1 −1) layers, 4.0 Å apart.", "This is the lowest state found from seven collinear starts. The list's distances and energies, per Ir, are from rougher runs with fewer k-points, on the structure relaxed from parallel spins. With the two compared states relaxed and with the full k-points, this state lies 75 meV per Ir below parallel spins. The list leaves out further states, from 0.0 up. In the list, the state at 0 is a metal.", "In its magnetic order, a distortion shifts atoms by up to 0.01 Å, which is averaged out in the structure that is given.", "Without a U, the gap in r²SCAN of a compound with moments on an open d shell can be several times too narrow.", "By the formula's charges, its Ir has four 5d electrons, and in an octahedron spin–orbit coupling usually leaves such an ion with no moment (J = 0). So the real crystal may well have no moments on Ir, and no order of them. In our tests K₂OsBr₆ and Ba₂YIrO₆ kept their moments even with the coupling, though both are really non-magnetic (Warzanowski et al., doi:10.1103/PhysRevB.108.125120, 2023; and Hammerath et al., arXiv:1707.06027, 2017).", "The two runs' gaps are 0.25 eV with the coupling and 0.42 eV without it. The gap with the coupling is given as it stands, so its difference from the ground state's own gap includes the change of PAW data. The spins' common axis was held where it started, and another may be lower in energy.", "With spin–orbit coupling, Ir's spin density can point many ways within each atom, and r²SCAN has no unique form for that. The run with it takes the locally collinear form, which follows the spin's direction at each point. The gap and Ir's spin can depend strongly on that choice, and on the code. The projected form, which is the DFT code's default and takes only the spin along one axis, tends to give narrower gaps, and the multicollinear form wider ones. None is known to be the most accurate.", "The integral of the spin density's size, whatever its direction, is 1.56 μB per formula unit with the coupling and 1.72 without it."]}}